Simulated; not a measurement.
{"formula": "Ca5As4", "space_group": "Cmce", "property": "electric field gradients and quadrupole couplings", "method": {"name": "r²SCAN+rVV10", "program": "dft", "known_error": "In our tests on 74 crystals, 83 quadrupole couplings of various elements lay typically 10% from the measured ones, and within 25% four times in five, though small ones can be far off."}, "notes": ["The gradients are for atoms at rest. Vzz is the tensor's principal value of largest size. A coupling is the size of eQVzz/h, for the isotope's tabulated quadrupole moment Q (Stone, IAEA, INDC(NDS)-0833, 2021). A site's number counts its element's sites in the structure's order."], "caution": "The crystal's structure or ground state is in some doubt; see the notes after the results.", "structure": {"cell": {"a": 15.214, "b": 7.676, "c": 7.705}, "sites": [["Ca", "4a", 0, 0, 0], ["Ca", "16g", 0.1469, 0.1686, 0.3364], ["As", "8d", 0.1971, 0, 0], ["As", "8f", 0, 0.1155, 0.6155]], "relaxed_in": "r²SCAN+rVV10", "starting_structure": "a calculated one from the Open Quantum Materials Database"}, "values": {"sites": {"Ca1": {"Vzz_1e21_V_per_m2": -2.45, "asymmetry": 0.06, "isotope": "43Ca", "quadrupole_coupling_size_MHz": 2.41, "highest_NQR_line_MHz": 0.517}, "Ca2": {"Vzz_1e21_V_per_m2": -2.99, "asymmetry": 0.45, "isotope": "43Ca", "quadrupole_coupling_size_MHz": 2.95, "highest_NQR_line_MHz": 0.618}, "As1": {"Vzz_1e21_V_per_m2": -1.29, "asymmetry": 0.79, "Vzz_axis": "at 22° to its shortest bond (to Ca)", "isotope": "75As", "quadrupole_coupling_size_MHz": 9.69, "highest_NQR_line_MHz": 5.32}, "As2": {"Vzz_1e21_V_per_m2": 31.9, "asymmetry": 0.0, "Vzz_axis": "towards a neighbouring As", "isotope": "75As", "quadrupole_coupling_size_MHz": 240, "highest_NQR_line_MHz": 120}}}, "ground_state": {"method": "r²SCAN+rVV10", "program": "dft", "energy_above_hull_meV_per_atom": 0, "magnetic_order": "none"}, "notes_on_the_results": {"notes": ["By Löwdin's projections, As1's p orbital along the axis of Vzz holds 1.43 electrons, and the two across it 1.43 each on average; As2's p orbital along the axis of Vzz holds 0.97 electrons, and the two across it 1.51 each on average. These counts move charge from anions to cations, so they compare only between sites with like neighbours, and to about 0.03 electron. In our tests such counts followed large changes of a gradient, but not always those of about 10%.", "The remaining notes are on the crystal's structure and ground state.", "In r²SCAN+rVV10, a gap as narrow as this crystal's is often half the real one, or less."]}, "run_times": {"this_property": ["r²SCAN+rVV10 single point with electric field gradients (18 atoms, 90 k-points): 13 s on 16 vCPUs (AMD EPYC).", "r²SCAN+rVV10 single point (18 atoms, 90 k-points): 21 s on 16 vCPUs (AMD EPYC).", "Together these used 9.1 vCPU-minutes."]}}